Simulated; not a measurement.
{"series": "surface segregation, as the face changes (dopant: Ge; its sublattice: cation sites; crystal: InP; cover: none)", "what_changes": "the face", "about": "These values are gathered from the members' own records, and the series may have further members that aren't given here. A pair of members is compared in the methods that have both. The methods disagree on it if two put it in opposite orders, each by more than any stated margin, and it's otherwise too close to tell if one is within that margin. Signs are counted likewise. A percentage is null where the mean size is within the margin. Agreement between methods doesn't show that they're right.", "quantities": [{"quantity": "the segregation energy from a deep layer to the lowest site in the outermost layer of the atoms that it replaces, with any cover left in place, in eV", "methods_and_checks": ["Plane-wave PAW DFT on slabs in the DFT code, with no zero-point terms. The structures were relaxed with r²SCAN+rVV10, and any other method is a single point on those. This sort of step missed our check against measurements. Against 6 measured segregation enthalpies on Si(001) and Ge(001), r²SCAN+rVV10 was off by 0.29 eV on average (53% of their mean size), and too low in 4. On the same structures the error was 0.30 eV (53%) in HSE06-D3(BJ), 0.26 eV (47%) in rev-vdW-DF2, 0.28 eV (51%) in RPBE. Of 9 differences over 0.3 eV between those cases, r²SCAN+rVV10 had the right sign in 8, and was off by 0.39 eV (72%) on average. The references are all one laboratory's, from growth that may not have reached equilibrium, and no compound was checked. RPBE has no dispersion term, so can put a state that dispersion binds, as it does a large adsorbed molecule, far too high. The methods' agreement is therefore also counted without it. "], "members": [{"member": "(001)-2×4 with mixed dimers", "note": "Its own record lists a doubt. Its deep reference's carrier lies at the surface, so the value depends on that depth.", "r²SCAN+rVV10": -0.66, "HSE06-D3(BJ)": -0.72, "rev-vdW-DF2": -0.39, "RPBE": -0.44}, {"member": "(110)", "note": "Its own record lists a doubt.", "r²SCAN+rVV10": -0.72, "HSE06-D3(BJ)": -0.8, "rev-vdW-DF2": -0.48, "RPBE": -0.52}], "agreement": {"margin": 0.03, "all methods but RPBE": {"on_each_member's_sign": {"agree": 2, "disagree": 0}, "on_each_pair's_order": {"agree": 1, "disagree": 0}}, "all methods": {"on_each_member's_sign": {"agree": 2, "disagree": 0}, "on_each_pair's_order": {"agree": 1, "disagree": 0}}, "HSE06-D3(BJ) against r²SCAN+rVV10": {"on_each_member's_sign": {"agree": 2, "disagree": 0}, "on_each_pair's_order": {"agree": 1, "disagree": 0}, "mean_difference": -0.07, "mean_absolute_difference_as_percent_of_the_mean_size": 10.1, "mean_absolute_difference_in_changes_between_members_as_percent_of_their_mean_size": 33.3}, "rev-vdW-DF2 against r²SCAN+rVV10": {"on_each_member's_sign": {"agree": 2, "disagree": 0}, "on_each_pair's_order": {"agree": 1, "disagree": 0}, "mean_difference": 0.255, "mean_absolute_difference_as_percent_of_the_mean_size": 37.0, "mean_absolute_difference_in_changes_between_members_as_percent_of_their_mean_size": 50.0}, "RPBE against r²SCAN+rVV10": {"on_each_member's_sign": {"agree": 2, "disagree": 0}, "on_each_pair's_order": {"agree": 1, "disagree": 0}, "mean_difference": 0.21, "mean_absolute_difference_as_percent_of_the_mean_size": 30.4, "mean_absolute_difference_in_changes_between_members_as_percent_of_their_mean_size": 33.3}}}, {"quantity": "the segregation energy from a deep layer to the lowest site in the second outermost layer of the atoms that it replaces, with any cover left in place, in eV", "methods_and_checks": ["Plane-wave PAW DFT on slabs in the DFT code, with no zero-point terms. The structures were relaxed with r²SCAN+rVV10, and any other method is a single point on those. This sort of step missed our check against measurements. Against 6 measured segregation enthalpies on Si(001) and Ge(001), r²SCAN+rVV10 was off by 0.29 eV on average (53% of their mean size), and too low in 4. On the same structures the error was 0.30 eV (53%) in HSE06-D3(BJ), 0.26 eV (47%) in rev-vdW-DF2, 0.28 eV (51%) in RPBE. Of 9 differences over 0.3 eV between those cases, r²SCAN+rVV10 had the right sign in 8, and was off by 0.39 eV (72%) on average. The references are all one laboratory's, from growth that may not have reached equilibrium, and no compound was checked. RPBE has no dispersion term, so can put a state that dispersion binds, as it does a large adsorbed molecule, far too high. The methods' agreement is therefore also counted without it. "], "members": [{"member": "(001)-2×4 with mixed dimers", "note": "Its own record lists a doubt. Its deep reference's carrier lies at the surface, so the value depends on that depth.", "r²SCAN+rVV10": -0.81, "HSE06-D3(BJ)": -0.83, "rev-vdW-DF2": -0.61, "RPBE": -0.67}, {"member": "(110)", "note": "Its own record lists a doubt.", "r²SCAN+rVV10": -0.28, "HSE06-D3(BJ)": -0.3, "rev-vdW-DF2": -0.16, "RPBE": -0.17}], "agreement": {"margin": 0.03, "all methods but RPBE": {"on_each_member's_sign": {"agree": 2, "disagree": 0}, "on_each_pair's_order": {"agree": 1, "disagree": 0}}, "all methods": {"on_each_member's_sign": {"agree": 2, "disagree": 0}, "on_each_pair's_order": {"agree": 1, "disagree": 0}}, "HSE06-D3(BJ) against r²SCAN+rVV10": {"on_each_member's_sign": {"agree": 2, "disagree": 0}, "on_each_pair's_order": {"agree": 1, "disagree": 0}, "mean_difference": -0.02, "mean_absolute_difference_as_percent_of_the_mean_size": 3.7, "mean_absolute_difference_in_changes_between_members_as_percent_of_their_mean_size": 0.0}, "rev-vdW-DF2 against r²SCAN+rVV10": {"on_each_member's_sign": {"agree": 2, "disagree": 0}, "on_each_pair's_order": {"agree": 1, "disagree": 0}, "mean_difference": 0.16, "mean_absolute_difference_as_percent_of_the_mean_size": 29.4, "mean_absolute_difference_in_changes_between_members_as_percent_of_their_mean_size": 15.1}, "RPBE against r²SCAN+rVV10": {"on_each_member's_sign": {"agree": 2, "disagree": 0}, "on_each_pair's_order": {"agree": 1, "disagree": 0}, "mean_difference": 0.125, "mean_absolute_difference_as_percent_of_the_mean_size": 22.9, "mean_absolute_difference_in_changes_between_members_as_percent_of_their_mean_size": 5.7}}}]}